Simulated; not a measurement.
{"formula": "SrEuCu2Se2F2", "space_group": "P4mm", "property": "refractive index and optical absorption", "method": {"name": "r²SCAN by independent particles, moved to HSE06's gap, without excitons, local fields, phonons or spin–orbit coupling", "program": "dft", "known_error": "We have no test on magnets, and in our tests on 54 other crystals with direct gaps over 1.2 eV, it missed the refractive index measured below the gap by 3% on average."}, "notes": ["The onsets share the error of HSE06's gap. In our tests on three rock-salt chalcogenides of divalent europium, HSE06's gap was 1 to 1.5 eV narrower than the measured one, and we have no test on its other compounds.", "The remaining notes are on the crystal's structure and ground state.", "r²SCAN can make the volume of a compound of divalent Eu 5% too small.", "r²SCAN puts europium's filled 4f states too high, so the real gap may be much wider than r²SCAN's.", "r²SCAN can choose the wrong magnetic order, or give one to a crystal that really has none."], "caution": "Some of these results are doubtful; see the notes after them.", "values": {"refractive_index_at_long_wavelengths": 2.29, "electronic_permittivity": 5.25, "refractive_index_at_589_nm": 2.43, "refractive_index_at_589_nm_by_polarisation": {"across c": 2.49, "along c": 2.31}, "birefringence_at_long_wavelengths": 0.124, "birefringence_at_589_nm": 0.178, "abbe_number": null, "onset_of_direct_absorption_at_1_per_μm_eV": 2.64, "onset_above_band_gap_eV": 0.48, "onset_of_direct_absorption_at_10_per_μm_eV": 3.16, "direct_absorption_at_589_nm_per_μm": 0, "efficiency_of_an_ideal_solar_cell_0.5_μm_thick_by_direct_absorption_percent": 11.6}, "structure": {"cell": {"a": 4.034, "c": 8.814}, "sites": [["Sr", "1a", 0, 0, 0], ["Eu", "1b", 0.5, 0.5, 0.327], ["Cu", "2c", 0.5, 0, 0.6571], ["Se", "1a", 0, 0, 0.4879], ["Se", "1b", 0.5, 0.5, 0.8276], ["F", "2c", 0.5, 0, 0.1618]], "relaxed_in": "r²SCAN", "starting_structure": "a calculated one from the Open Quantum Materials Database"}, "ground_state": {"method": "r²SCAN", "program": "dft", "energy_above_hull_meV_per_atom": 21, "magnetic_order": "ferromagnetic", "kind_of_order_is_decided_in_this_method": false}, "notes_on_the_results": {"notes": ["Every transition is moved up by 1.73 eV, which makes the least direct gap 2.17 eV, as in HSE06. That is also its band gap, to within 0.02 eV.", "The transition across r²SCAN's least direct gap, at Γ, is weak: its Kane energy 2|p|²/m is 0.08 eV, as a mean over polarisations (0.11 across c and 0.01 along c). That is summed over the 3 transitions within about 0.03 eV of the lowest. The first transition at that point whose mean Kane energy is 1 eV or more lies 1.29 eV higher.", "Direct absorption that is under 1 per μm, but can still matter in a thick piece, begins at the least direct gap of 2.17 eV.", "Some polarisation reaches 1 per μm at 2.50 eV, and at 3.02 eV all of them do, a spread of 0.52 eV. By axis, it is first reached at 2.50 eV across c and 3.02 eV along c.", "Up to 9 eV, the mean ε₂, smoothed by 0.1 eV, has peaks of 2.8 at 3.3 eV, 7.1 at 5.8 eV and 10 at 8.5 eV.", "The mean index rises by 0.1251 from 656 to 486 nm, for an Abbe number of 11.4, which doesn't count, since the crystal absorbs at or near those wavelengths.", "Sunlight (AM1.5G) offers 11.4 mA/cm² above the band gap of 2.16 eV, of which a film 500 nm thick on a mirror, with no reflection at its front, absorbs 6.8. With only the radiative loss of a perfect absorber with that gap, a film's efficiency would be 11.6%. That is as uncertain as the absorption near the edge.", "The shift exceeds the gap that it corrects, so the strength of the absorption near the edge is uncertain. Where that absorption is strong, the index is uncertain too, even at long wavelengths. In a magnet one shift for all transitions is crude, and those within an ion's own shell, which colour many such crystals, are missing. r²SCAN misplaces the f levels of Eu, so the transitions from or to them are unreliable.", "The remaining notes are on the crystal's structure and ground state.", "The magnetic order is undecided, since the lowest states are too close to rank with confidence.", "The gap depends on the order: in r²SCAN and on the same k-points, another state, with opposed spins and no net moment, has a gap that is 0.08 eV wider."]}, "run_times": {"this_property": ["HSE06 single point with band energies (8 atoms, 75 k-points, bands at 5 k-points, spin-polarised): 32 s on 16 vCPUs (Intel Xeon).", "r²SCAN single point with independent-particle optics (8 atoms, 392 k-points, 196-point k-mesh for the optics, 106 bands, k·p interpolation between the k-points, spin-polarised): 2.0 min on 4 vCPUs (Intel Xeon).", "r²SCAN single point with independent-particle optics (8 atoms, 392 k-points, 1 k-point for the optics, 28 empty bands, spin-polarised): 2.7 min on 4 vCPUs (Intel Xeon).", "Together these used 27 vCPU-minutes."]}}